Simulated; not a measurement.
{"material": "amorphous SiO₂/largely crystalline HfO₂ with an oxide layer of 50% P and 50% V, at 10.9×10¹⁴ cations/cm²", "family": "thinner and thicker dipole layers between amorphous silica and largely crystalline hafnia", "design": {"dopant": "P", "codopant": "V", "share": 50, "cations": 12}, "added_cations_1e14_per_cm2": {"P": 5.44, "V": 5.44}, "method": "Learned potentials made this structure. NEP89 quenched the two films, and PET-MAD relaxed them, and then, with every mass set to 25 u, melted the middle of the stack at 5000 K, held it at 3200 K for 4.5 ps, cooled it to 1400 K in 9 ps and then to 100 K, and relaxed it. r²SCAN at 500 eV (PAW, Γ point, dipole correction) then relaxed it for up to 12 steps, towards 0.12 eV/Å. Atoms tagged 0 stayed where the potentials put them, and those tagged 2 moved as one body. The undoped stacks' and crystalline oxides' values were calculated beforehand in the DFT code, with the same PAW files. A threshold shift is the vacuum step of a blank, which is the same stack with a layer of HfO₂, less this stack's. In trials with P alone, at eight cations a cell, no chain of bonds joined the silica to the hafnia in 3 of 16 cells. The shift of such a cell is that of two separate faces with the oxide between them, and not of a bonded gate stack. The blank's layer has as many cations as this one. What HSE06 adds to the blank is taken from a blank with eight. No cell was tested for whether bonds still join the silica to the hafnia.", "check_against_measurements": "At this dose the method failed its check. With La, Al and Y, mean shifts from the blank were 0.37 V off, where predicting no shift gives 0.29, though the three came out in the measured order. From the stack with no layer, which wasn't the check's zero, they were 0.20 V off. The measured values were interpolated or scaled from other doses, and the other elements and quantities are unchecked at this one. No measured shift was compared for P. No measured shift was compared for V.", "limits": "There is no silicon channel, gate metal or fixed charge, and the layer was put at the interface by hand. The potentials have no explicit long-range electrostatics. PET-MAD's energies favour large dipoles more than r²SCAN's do, so it probably exaggerates differences between layers. The slab's free faces can set its gap. The melt's height is fixed by an assumed volume for each oxide, which the added thickness mostly repeats.", "note": "This is one small glass. Its step scatters from glass to glass by 0.6 to 1.2 V, depending on the layer, so only the mean of many is a prediction. A state's shares are as the DFT code divides it among the atoms, and another division would give other shares.", "zero_of_the_shifts": "The blank only adds HfO₂ to HfO₂, which should shift nothing, yet its vacuum step lies 0.41 ± 0.05 V from that of the stack with no layer, for an unknown cause. So the zero of these shifts is unsure by about that much, and those from the blank were mostly more negative than the measured ones.", "r2SCAN": {"vacuum_step_hafnia_less_silica_eV": -0.329, "slab_gap_eV": 0.91, "highest_filled_state_shares": {"O": 0.96, "Si": 0.0, "Hf": 0.04, "V": 0.0, "P": 0.0}, "lowest_empty_state_shares": {"O": 0.28, "Si": 0.0, "Hf": 0.0, "V": 0.71, "P": 0.0}, "threshold_shift_V": -0.72, "largest_force_left_eV_per_angstrom": 0.274, "dopants": {"P": {"effective_coordination_number": 3.87, "oxygen_bond_angstrom": 1.538, "share_of_its_oxygens_on_Si": 0.22, "share_of_its_oxygens_on_Hf": 0.39}, "V": {"effective_coordination_number": 3.88, "oxygen_bond_angstrom": 1.727, "share_of_its_oxygens_on_Si": 0.12, "share_of_its_oxygens_on_Hf": 0.62}}, "Si_O_Si_bridges": 44, "oxygens_on_one_Si": 8, "O_O_bonds": 0}, "structure_from_the_learned_potentials": {"cell_angstrom": [10.5, 10.5, 32.0], "elements": "O O Si O O Si O O O O Si Si O Si O O Si Si Si O Si O O O Si Si O O O O Si Si O O O O Si O O O O O Si O Si Si O Si O O O O Si O O O O O O O O Si O Si Si Si O O Si O O O O O Hf O O O O O O Hf Hf Hf Hf O Hf Hf O O O O O O O Hf O Hf O O O O O O Hf O Hf Hf O O Hf O Hf O O O O O Hf Hf Hf O O Hf O O O Hf O O O Hf Hf O O Hf O O O O Hf Hf O O O O O V O O O O V O O O O P O P V O O O P V O P O O O P O O O O O O V O P O O O O V", "tags": "100111001101111001110010100101000110100000010100001100010110011111110101211221212111122111112222212112211222112221221111111122221112212212112222111111111111111111111111111111111111111111", "positions_angstrom": [[7.447, 6.44, 13.651], [4.109, 6.675, 7.454], [1.584, 4.051, 7.977], [8.751, 10.36, 12.294], [8.637, 7.723, 11.598], [1.822, 4.428, 11.152], [2.352, 7.379, 5.7], [8.678, 5.124, 7.594], [4.151, 6.676, 10.178], [8.896, 3.437, 9.727], [1.629, 8.667, 6.421], [7.798, 6.416, 12.05], [4.013, 8.572, 16.124], [1.222, 9.143, 9.506], [7.306, 1.754, 13.825], [1.655, 8.47, 8.047], [7.398, 9.168, 8.51], [3.536, 8.08, 10.717], [8.721, 1.216, 13.198], [2.625, 3.109, 11.618], [3.836, 0.393, 6.279], [2.869, 3.189, 7.509], [1.947, 8.074, 10.458], [0.127, 3.354, 7.813], [3.083, 6.7, 13.087], [7.943, 5.652, 6.23], [7.91, 9.407, 5.41], [10.245, 9.337, 10.146], [6.96, 10.434, 7.59], [4.181, 9.423, 10.047], [5.672, 6.67, 7.874], [6.789, 10.482, 5.969], [5.194, 10.15, 5.729], [1.956, 0.113, 9.519], [6.36, 6.372, 11.311], [5.534, 3.272, 6.635], [8.906, 9.258, 11.088], [0.074, 8.82, 5.933], [6.182, 8.06, 8.569], [6.534, 6.389, 6.542], [7.602, 4.289, 5.358], [2.514, 9.981, 6.027], [3.943, 3.288, 6.279], [4.783, 2.014, 12.612], [9.007, 8.393, 6.136], [4.147, 2.729, 11.287], [3.984, 0.674, 7.884], [2.973, 6.073, 6.448], [8.116, 2.613, 7.26], [3.692, 1.853, 5.525], [0.286, 4.276, 11.521], [1.885, 4.483, 9.536], [9.042, 3.619, 8.108], [3.614, 4.779, 5.625], [7.008, 1.477, 5.325], [4.461, 6.197, 13.83], [8.846, 6.849, 5.583], [2.454, 5.639, 12.043], [8.411, 4.963, 11.794], [8.65, 8.45, 7.734], [5.913, 5.393, 8.842], [3.576, 0.316, 9.406], [9.18, 2.407, 12.21], [9.303, 3.731, 11.284], [6.531, 1.564, 15.237], [5.337, 5.576, 10.354], [9.711, 1.525, 17.153], [4.942, 4.1, 10.901], [7.038, 2.917, 6.094], [7.731, 9.62, 10.01], [1.665, 5.462, 7.199], [3.992, 3.102, 14.626], [0.46, 5.929, 26.669], [6.692, 5.538, 18.653], [6.425, 3.879, 22.968], [8.1, 7.67, 24.66], [5.38, 0.675, 24.855], [2.471, 9.847, 17.751], [8.145, 2.418, 26.615], [7.431, 6.957, 20.831], [0.455, 2.429, 26.674], [0.677, 2.109, 21.388], [3.105, 7.578, 22.218], [1.488, 6.509, 19.376], [2.466, 3.031, 18.788], [0.453, 9.432, 26.675], [6.852, 4.17, 26.242], [9.904, 8.023, 21.93], [8.272, 4.163, 21.488], [2.429, 5.827, 21.06], [5.826, 4.809, 21.092], [10.118, 9.271, 20.456], [8.1, 4.168, 24.657], [8.145, 9.415, 26.621], [5.379, 4.175, 24.852], [1.602, 7.68, 26.246], [0.13, 0.677, 24.858], [1.321, 9.813, 19.597], [2.85, 7.686, 24.659], [9.746, 2.021, 22.83], [2.756, 3.009, 20.725], [8.1, 0.667, 24.662], [5.379, 7.678, 24.854], [6.964, 2.101, 22.807], [6.324, 3.745, 19.28], [0.128, 7.68, 24.859], [4.264, 2.425, 25.141], [6.851, 7.67, 26.245], [4.46, 2.84, 22.927], [6.59, 6.026, 23.009], [1.6, 0.68, 26.249], [8.149, 5.914, 26.615], [9.516, 2.424, 25.144], [5.077, 7.27, 21.192], [5.703, 2.423, 26.669], [2.896, 9.431, 26.62], [10.194, 6.323, 20.469], [1.194, 7.932, 22.484], [2.767, 4.198, 22.437], [6.66, 7.53, 18.983], [8.294, 0.714, 22.444], [6.298, 1.598, 19.665], [3.854, 9.415, 22.971], [3.354, 0.81, 22.449], [2.851, 4.178, 24.656], [2.901, 5.93, 26.61], [2.898, 2.433, 26.618], [9.518, 5.924, 25.143], [2.461, 8.227, 20.158], [9.229, 1.324, 20.347], [1.719, 0.275, 21.432], [9.514, 9.427, 25.147], [6.849, 0.67, 26.246], [0.443, 8.258, 18.36], [5.707, 5.923, 26.666], [4.268, 5.926, 25.138], [9.461, 6.088, 22.924], [0.13, 4.174, 24.858], [3.871, 5.834, 23.083], [9.199, 9.501, 23.042], [1.605, 4.177, 26.244], [4.263, 9.427, 25.145], [5.702, 9.423, 26.673], [2.85, 0.684, 24.663], [8.161, 7.901, 17.828], [2.424, 7.294, 17.234], [4.186, 1.596, 10.164], [9.793, 7.543, 17.288], [4.46, 0.406, 20.756], [2.75, 0.964, 13.831], [0.291, 8.684, 13.388], [6.858, 10.297, 21.338], [4.31, 6.814, 16.844], [1.18, 1.371, 19.167], [3.596, 8.038, 12.335], [2.985, 2.461, 16.821], [0.617, 4.183, 22.06], [5.892, 0.218, 20.205], [1.616, 9.077, 15.539], [2.599, 8.777, 16.714], [4.296, 3.403, 16.392], [9.544, 9.643, 16.374], [10.377, 7.29, 15.524], [6.035, 2.812, 16.18], [4.019, 1.661, 13.948], [9.703, 5.046, 21.609], [5.899, 8.592, 13.895], [0.83, 8.031, 14.567], [3.959, 5.116, 16.413], [5.979, 9.538, 19.202], [0.017, 3.443, 19.654], [9.152, 0.534, 16.1], [1.984, 6.98, 14.263], [5.911, 6.95, 16.092], [7.561, 0.676, 16.148], [4.565, 3.458, 18.394], [10.032, 6.036, 17.782], [9.564, 1.005, 14.638], [9.53, 2.243, 18.928], [4.691, 7.058, 18.409], [6.208, 6.343, 21.587], [2.013, 4.859, 18.466], [1.961, 2.304, 22.936], [5.105, 0.869, 14.801], [8.14, 3.106, 18.587], [5.952, 7.081, 14.307]]}, "structure_after_r2SCAN": {"cell_angstrom": [10.5, 10.5, 32.0], "elements": "O O Si O O Si O O O O Si Si O Si O O Si Si Si O Si O O O Si Si O O O O Si Si O O O O Si O O O O O Si O Si Si O Si O O O O Si O O O O O O O O Si O Si Si Si O O Si O O O O O Hf O O O O O O Hf Hf Hf Hf O Hf Hf O O O O O O O Hf O Hf O O O O O O Hf O Hf Hf O O Hf O Hf O O O O O Hf Hf Hf O O Hf O O O Hf O O O Hf Hf O O Hf O O O O Hf Hf O O O O O V O O O O V O O O O P O P V O O O P V O P O O O P O O O O O O V O P O O O O V", "tags": "100111001101111001110010100101000110100000010100001100010110011111110101211221212111122111112222212112211222112221221111111122221112212212112222111111111111111111111111111111111111111111", "positions_angstrom": [[7.487, 6.37, 13.68], [4.109, 6.675, 7.454], [1.584, 4.051, 7.977], [8.714, 10.318, 12.266], [8.629, 7.688, 11.586], [1.889, 4.336, 11.147], [2.352, 7.379, 5.7], [8.678, 5.124, 7.594], [4.214, 6.687, 10.168], [8.913, 3.446, 9.729], [1.629, 8.667, 6.421], [7.838, 6.373, 12.073], [3.942, 8.323, 15.916], [1.247, 9.127, 9.516], [7.356, 1.775, 13.868], [1.655, 8.47, 8.047], [7.398, 9.168, 8.51], [3.585, 8.085, 10.707], [8.707, 1.174, 13.159], [2.722, 3.047, 11.65], [3.836, 0.393, 6.279], [2.869, 3.189, 7.509], [1.999, 8.064, 10.451], [0.127, 3.354, 7.813], [3.186, 6.621, 13.011], [7.943, 5.652, 6.23], [7.91, 9.407, 5.41], [10.266, 9.295, 10.151], [6.96, 10.434, 7.59], [4.218, 9.438, 10.051], [5.672, 6.67, 7.874], [6.789, 10.482, 5.969], [5.194, 10.15, 5.729], [1.973, 0.1, 9.535], [6.407, 6.308, 11.334], [5.534, 3.272, 6.635], [8.918, 9.215, 11.079], [0.074, 8.82, 5.933], [6.182, 8.06, 8.569], [6.534, 6.389, 6.542], [7.602, 4.289, 5.358], [2.514, 9.981, 6.027], [3.943, 3.288, 6.279], [4.972, 1.887, 12.476], [9.007, 8.393, 6.136], [4.237, 2.692, 11.255], [3.984, 0.674, 7.884], [2.973, 6.073, 6.448], [8.116, 2.613, 7.26], [3.692, 1.853, 5.525], [0.362, 4.158, 11.542], [1.916, 4.428, 9.538], [9.042, 3.619, 8.108], [3.614, 4.779, 5.625], [7.008, 1.477, 5.325], [4.537, 6.131, 13.808], [8.846, 6.849, 5.583], [2.565, 5.571, 11.959], [8.517, 4.955, 11.814], [8.65, 8.45, 7.734], [5.913, 5.393, 8.842], [3.588, 0.312, 9.4], [9.176, 2.361, 12.178], [9.354, 3.696, 11.283], [6.539, 1.402, 15.226], [5.372, 5.564, 10.357], [9.792, 1.021, 17.024], [5.002, 4.082, 10.904], [7.038, 2.917, 6.094], [7.749, 9.599, 10.004], [1.665, 5.462, 7.199], [3.993, 2.656, 14.502], [0.409, 5.391, 26.386], [6.434, 4.953, 18.096], [6.339, 3.356, 22.63], [8.049, 7.132, 24.377], [5.329, 0.137, 24.572], [2.435, 9.565, 17.568], [8.094, 1.88, 26.331], [7.282, 6.316, 20.219], [0.404, 1.891, 26.391], [0.635, 1.59, 21.217], [3.126, 7.049, 21.966], [1.398, 6.094, 19.197], [2.135, 2.644, 18.568], [0.402, 8.894, 26.392], [6.801, 3.632, 25.958], [9.922, 7.517, 21.745], [8.287, 3.636, 21.239], [2.299, 5.357, 20.869], [5.799, 4.157, 20.6], [10.093, 8.772, 20.251], [8.049, 3.63, 24.373], [8.094, 8.877, 26.337], [5.328, 3.637, 24.568], [1.551, 7.142, 25.963], [0.079, 0.139, 24.575], [1.271, 9.35, 19.409], [2.799, 7.148, 24.376], [9.681, 1.472, 22.592], [2.646, 2.535, 20.445], [8.049, 0.129, 24.379], [5.328, 7.14, 24.57], [6.904, 1.584, 22.522], [6.196, 3.128, 18.636], [0.077, 7.142, 24.576], [4.213, 1.888, 24.858], [6.8, 7.132, 25.961], [4.409, 2.314, 22.618], [6.58, 5.464, 22.486], [1.549, 0.142, 25.966], [8.098, 5.376, 26.332], [9.464, 1.886, 24.86], [4.962, 6.63, 20.814], [5.652, 1.885, 26.386], [2.845, 8.893, 26.336], [10.113, 5.87, 20.227], [1.225, 7.509, 22.21], [2.717, 3.686, 22.177], [6.526, 6.961, 18.413], [8.216, 0.184, 22.161], [6.194, 1.013, 19.164], [3.87, 8.89, 22.683], [3.364, 0.286, 22.182], [2.8, 3.64, 24.372], [2.85, 5.392, 26.327], [2.847, 1.895, 26.334], [9.466, 5.386, 24.859], [2.439, 7.755, 19.872], [9.12, 0.894, 20.131], [1.714, -0.216, 21.2], [9.462, 8.889, 24.863], [6.798, 0.132, 25.963], [0.356, 7.95, 18.062], [5.656, 5.386, 26.382], [4.217, 5.389, 24.854], [9.44, 5.587, 22.665], [0.078, 3.637, 24.574], [3.879, 5.277, 22.795], [9.136, 8.99, 22.776], [1.554, 3.639, 25.961], [4.212, 8.889, 24.861], [5.651, 8.885, 26.389], [2.8, 0.146, 24.379], [8.17, 7.362, 17.478], [2.31, 7.041, 16.922], [4.21, 1.621, 10.083], [9.817, 7.11, 17.004], [4.442, -0.116, 20.453], [3.011, 0.513, 13.419], [0.316, 8.452, 13.147], [6.855, 9.815, 20.921], [4.094, 6.475, 16.634], [0.987, 0.892, 19.009], [3.675, 7.992, 12.319], [2.462, 2.363, 16.473], [0.563, 3.646, 21.825], [5.835, -0.335, 19.817], [1.514, 8.892, 15.353], [2.536, 8.549, 16.483], [3.958, 3.067, 16.253], [9.394, 9.245, 16.0], [10.369, 6.976, 15.223], [5.904, 2.492, 16.267], [4.187, 1.306, 13.716], [9.671, 4.542, 21.346], [5.974, 8.501, 13.908], [0.816, 7.813, 14.352], [3.818, 4.798, 16.128], [5.864, 8.95, 18.853], [0.023, 3.031, 19.368], [9.128, 0.185, 15.912], [2.037, 6.83, 14.135], [5.839, 6.811, 16.162], [7.567, 0.446, 16.049], [4.242, 2.856, 18.075], [10.176, 5.624, 17.525], [9.58, 0.828, 14.536], [9.51, 1.766, 18.73], [4.399, 6.528, 18.21], [6.131, 5.703, 21.061], [2.046, 4.535, 18.27], [1.948, 1.781, 22.695], [5.254, 0.576, 14.616], [8.14, 2.629, 18.285], [6.008, 7.008, 14.359]]}, "run_times": ["melt and quench of 2 cells with the learned potential PET-MAD, 64 runs (186 atoms): 2,482 to 6,458 s each on 4 vCPUs (AMD EPYC, Intel Xeon).", "r²SCAN relaxation, 127 runs (186 atoms): 178 to 1,046 s each on 16 vCPUs (AMD EPYC, Intel Xeon).", "HSE06 single point, 4 runs (186 atoms): 775 to 1,343 s each on 16 vCPUs (AMD EPYC, Intel Xeon)."]}